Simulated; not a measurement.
{"formula": "Sr3Mg2Cu2As4", "space_group": "P-3m1", "property": "lattice thermal conductivity", "of": {"temperature_K": 300}, "method": {"name": "the phonons' Boltzmann equation with three-phonon, four-phonon and isotope scattering, and wave-like tunnelling between branches, on forces from r²SCAN", "program": "The DFT code, phono3py 4.13 and FourPhonon 1.3, with our own scripts for the force constants", "known_error": "In our test of r²SCAN near 300 K on 44 crystals that are bonded in three dimensions, it lay typically 13% above single crystals' measured values and 50% above polycrystals', and one in ten was off by a factor of 2."}, "notes": ["The crystal is taken as perfectly ordered, and any mixing of its elements on one kind of site, as in a solid solution, would usually lower the conductivity, and greatly if their masses differ widely.", "The conductivity is a mean over directions, for the perfect lattice as it is at 0 K, whether or not that survives to this temperature.", "The force constants were fitted to the forces in 92 randomly displaced supercells, with Born charges found by perturbation theory with r²SCAN.", "The strongest bonds set the cubic forces' share, which says little of a loosely held atom.", "The carriers' medians are weighted by the heat that each mode carries, and that of the free path needn't be the product of the other two. These medians follow whichever modes still carry the heat, so more scattering can raise them.", "Branches are counted from the lowest at each wavevector.", "The phonons' mesh has 675 wavevectors, and a listed mode's share of the heat is that of all its equivalent wavevectors together. The modes nearest Γ also stand for the longer waves that the mesh misses, so their shares, and those of the lowest frequencies, depend on the mesh.", "Tunnelling between branches is in the conductivity, and is left out of the shares of the heat and of the medians.", "An element's sites are numbered in the order in which the structure lists them.", "Wavevectors q are in the reciprocal axes of the conventional cell."], "structure": {"cell": {"a": 4.317, "c": 15.979}, "sites": [["Sr", "1a", 0, 0, 0], ["Sr", "2c", 0, 0, 0.265], ["Mg", "2d", "1/3", "2/3", 0.4405], ["Cu", "2d", "1/3", "2/3", 0.867], ["As", "2d", "1/3", "2/3", 0.1325], ["As", "2d", "1/3", "2/3", 0.6113]], "relaxed_in": "r²SCAN", "starting_structure": "a calculated one from the Alexandria database"}, "values": {"conductivity_W_per_m_K": 4.0, "conductivity_by_axis_W_per_m_K": {"a": 4.4, "b": 4.4, "c": 3.2}, "isotopically_pure_conductivity_W_per_m_K": 4.1, "conductivity_in_100_nm_grains_W_per_m_K": 2.9, "conductivity_by_axis_within_one_100_nm_grain_W_per_m_K": {"a": 3.3, "b": 3.3, "c": 2.1}, "frequency_below_which_heat_is_carried_in_100_nm_grains_cm-1": {"50%": 77, "90%": 139}, "percent_of_heat_by_the_lowest_three_branches_in_100_nm_grains": 43, "lattice_thermal_diffusivity_mm2_per_s": 2.4, "isochoric_heat_capacity_MJ_per_m3_K": 1.68, "heat_carriers": {"median_free_path_nm": 21, "median_speed_km_per_s": 2.4, "median_lifetime_ps": 8.1, "percent_of_heat_capacity_that_carries_half_the_heat": 1.9}, "frequency_below_which_heat_is_carried_cm-1": {"50%": 62, "90%": 131}, "percent_of_heat_by_frequency_cm-1": {"0 to 20": 5, "20 to 40": 26, "40 to 60": 18, "60 to 80": 17, "80 to 100": 13, "100 to 120": 9, "120 to 140": 6, "140 to 160": 4, "over 160": 3}, "percent_of_heat_by_branch": {"1": 19, "2": 17, "3": 18, "4": 6, "5": 6, "6": 5, "7 to 33": 29}, "modes_that_carry_the_most_heat": [{"branch": 3, "at": "q = (1/15, 0, 0)", "equivalent_wavevectors": 6, "frequency_cm-1": 30, "speed_km_per_s": 5.0, "lifetime_ps": 42, "percent_of_heat": 6.2}, {"branch": 2, "at": "q = (1/15, 0, 0)", "equivalent_wavevectors": 6, "frequency_cm-1": 18, "speed_km_per_s": 3.0, "lifetime_ps": 58, "percent_of_heat": 3.0}, {"branch": 3, "at": "q = (0, 0, 1/3)", "equivalent_wavevectors": 2, "frequency_cm-1": 30, "speed_km_per_s": 4.3, "lifetime_ps": 55, "percent_of_heat": 3.0}, {"branch": 1, "at": "q = (1/15, 0, 1/3)", "equivalent_wavevectors": 6, "frequency_cm-1": 26, "speed_km_per_s": 2.7, "lifetime_ps": 62, "percent_of_heat": 2.9}, {"branch": 1, "at": "q = (0, 1/15, 1/3)", "equivalent_wavevectors": 6, "frequency_cm-1": 26, "speed_km_per_s": 2.7, "lifetime_ps": 62, "percent_of_heat": 2.8}, {"branch": 5, "at": "q = (1/15, 1/15, 1/3)", "equivalent_wavevectors": 12, "frequency_cm-1": 59, "speed_km_per_s": 4.4, "lifetime_ps": 9.6, "percent_of_heat": 1.8}, {"branch": 1, "at": "q = (1/15, 0, 0)", "equivalent_wavevectors": 6, "frequency_cm-1": 17, "speed_km_per_s": 2.9, "lifetime_ps": 32, "percent_of_heat": 1.6}, {"branch": 2, "at": "q = (1/15, 0, 1/3)", "equivalent_wavevectors": 6, "frequency_cm-1": 26, "speed_km_per_s": 2.8, "lifetime_ps": 33, "percent_of_heat": 1.6}], "heat_capacity_weighted_anharmonic_linewidth_percent_of_frequency": 1.3, "cubic_forces_at_classical_thermal_displacements_percent_of_harmonic": 20, "four_phonon_percent_of_heat_carrying_phonons_scattering": 7, "tunnelling_percent_of_conductivity": 4}, "ground_state": {"method": "r²SCAN", "program": "dft", "energy_above_hull_meV_per_atom": 7, "magnetic_order": "none"}, "notes_on_the_results": {"notes": ["The conductivity would be 9% higher without four-phonon scattering, and 2% lower in the relaxation-time approximation.", "Our own correction for the longest sound waves, which phono3py's mesh samples poorly, gives 10% of the conductivity.", "The grains' walls are taken to scatter every phonon. The conductivity in grains includes 0.17 W/(m K) of tunnelling, which was calculated again with the walls' scattering added to the modes' widths. The values by axis within one grain include tunnelling.", "Tunnelling isn't calculated again for the mean values without four-phonon scattering and with one isotope of each element, but is held at 0.17 W/(m K).", "By the fitted force constants, the lowest optical mode at Γ is 56 cm⁻¹, moving the atoms mostly perpendicular to c, with 38% of its kinetic energy on Sr (38% on Sr2), 34% on As (26% on As1) and 27% on Cu; and the lowest mode of the waves that double the cell, at A, is 30 cm⁻¹, moving the atoms mostly perpendicular to c, with 39% of its kinetic energy on Sr (22% on Sr1 and 16% on Sr2), 33% on As (31% on As1) and 28% on Cu. Under 40 cm⁻¹ the fit can be off by tens of cm⁻¹, and can hide a weak instability. A mode can be low because its atoms are heavy, so these shares needn't show which atom is held most loosely.", "A separate calculation of its harmonic spectrum, by frozen waves, found no imaginary mode at its own wavevectors.", "The remaining notes are on the crystal's structure and ground state.", "At its size, the gap in r²SCAN is typically 20 to 40% too narrow, by our tests, and can be under half the real one."]}, "run_times": {"this_property": ["Drawing of randomly displaced supercells: 1 s on 4 vCPUs (Intel Xeon).", "r²SCAN single point, 78 runs: from 10 s (44 atoms, 6 k-points) to 28 s (55 atoms, 12 k-points) on 16 vCPUs (AMD EPYC), summing to 19 min.", "r²SCAN single point, 18 runs: from 25 s to 32 s (both of those: 33 atoms, 8 k-points) on 4 vCPUs (AMD EPYC), summing to 8.4 min.", "r²SCAN DFPT permittivity and Born charges with their ground state (11 atoms, 98 k-points, 242-point k-mesh for the density and further k-points of its own for the field's response): 90 s on 16 vCPUs (AMD EPYC).", "phono3py and FourPhonon, phonon Boltzmann transport with three-phonon scattering and randomly sampled four-phonon processes, after a fit of force constants to given forces (11 atoms, 675 three-phonon q-points): 2.9 min on 16 vCPUs (AMD EPYC).", "Together these used 6.7 vCPU-hours."]}}